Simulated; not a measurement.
{"formula": "Ca2Rh2Sn3", "space_group": "C2/m", "property": "optical response and colour of a metal", "method": {"name": "r²SCAN", "program": "dft", "known_error": "In our tests on 21 metals, its reflectance near 633 nm missed the measured one by 4 percentage points in the median, but by 19 to 28 in copper, TiN and AuAl₂, and in an earlier test by 38 in VN."}, "notes": ["The spectrum is that of independent particles, without local fields or spin–orbit coupling. The free electrons' damping isn't calculated, but taken as 0.1 eV. The transitions between bands are smeared by 0.1 eV, and their lifetimes, which would smooth peaks and dips, are left out.", "A reflectance is a flat surface's at normal incidence, and the colour is that of its mirror reflection in daylight. They and ε are means over polarisations. The film is free-standing and has that mean ε, and the sunlight is AM1.5G. The sphere is far smaller than the wavelength, and a value for a range is a mean over photon energy.", "The lowest plasmon is taken as the first energy at which ε₁ rises through zero with an ε₂ under 2, or under 5 if that zero is sharp. The strongest peak of energy loss can lie far higher. Over 8 eV ε₁ often grazes zero, so the plasmon can be many eV wide, and another zero could have counted. Its energy hasn't been tested against measurement."], "structure": {"cell": {"a": 10.709, "b": 4.316, "c": 7.527, "beta": 115.56}, "sites": [["Ca", "4i", 0.3516, 0, 0.2146], ["Rh", "4i", 0.3745, 0, 0.7874], ["Sn", "2a", 0, 0, 0], ["Sn", "4i", 0.134, 0, 0.4533]], "relaxed_in": "r²SCAN", "starting_structure": "a calculated one from the Alexandria database"}, "values": {"unscreened_plasma_energy_of_free_electrons_eV": 3.88, "least_unscreened_plasma_energy_over_polarisations_eV": 3.45, "polarisation_of_plasmon_and_onset": "in the direction in which the crystal conducts best", "lowest_plasmon_eV": 13.32, "interband_onset_eV": null, "reflectance_percent": {"450 nm": 44, "550 nm": 46, "633 nm": 46, "650 nm": 46}, "permittivity_at_633_nm": {"ε1": 2.2, "ε2": 14}, "interband_ε2": {"0.5 eV": 45, "0.75 eV": 26, "1 eV": 20, "1.25 eV": 16, "1.5 eV": 16, "2 eV": 14, "3 eV": 13, "5 eV": 7.9}, "colour_CIELAB": {"L*": 74, "a*": 0, "b*": 1, "C*": 1}, "sunlight_absorbed_by_an_opaque_piece_percent": 48, "daylight_through_a_10_nm_film_percent": 31, "width_of_hyperbolic_range_eV": 0.0, "absorption_of_a_small_sphere_in_water_um2_per_um3": {"400 to 700 nm": 17, "700 to 1350 nm": 7.7}, "mean_interband_ε2_from_800_to_2500_nm": 22}, "ground_state": {"method": "r²SCAN", "program": "dft", "energy_above_hull_meV_per_atom": 44, "magnetic_order": "none"}, "notes_on_the_results": {"notes": ["The free electrons' plasma energy is 3.88 eV (4.3 along b, 3.8 at 56° from a and 3.4 at 31° from c). The plasmon is given for light polarised in the direction in which the crystal conducts best. That polarisation's ε₁ first rises through zero at 1.61 eV, but with an ε₂ of 16 that is too damped to count as a plasmon. The lowest zero that is sharp, or has little loss, is the plasmon at 13.32 eV.", "For light polarised in the direction in which the crystal conducts best, the ε₂ of the transitions between bands is already over 1 at 0.3 eV, the lowest energy that is looked at, so no onset is given. A clear window, in which it stays under 1 just above the plasmon, is looked for only where the plasmon lies under 5 eV.", "At 633 nm, depending on the polarisation, the reflectance runs from 44 to 50%, a contrast of 7 points by the unrounded values.", "The absorption of a small sphere of it in water has no strong, clear peak between 0.5 and 5 eV, but rises to 61 μm² per μm³ by 5 eV. The sphere's plasmon needs ε₁ near −3.5 and a small ε₂.", "From 2.02 eV to 5.05 eV, ε₁ is negative for one polarisation and positive for another, and that is the widest of several such stretches. But to count as hyperbolic it has to be larger in size than ε₂ in both, and no such range is 0.05 eV wide. Within that stretch it comes nearest at 3.81 eV, where ε is −2.0 + 9.2i at 52° from c and 1.7 + 7.7i at 27° from a."]}, "run_times": {"this_property": ["r²SCAN single point with independent-particle optics (7 atoms, 400 k-points, 200-point k-mesh for the optics, 114 bands, k·p interpolation between the k-points): 83 s on 4 vCPUs (AMD EPYC)."]}}